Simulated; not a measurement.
{"material": "Al0.67Sc0.33N with Zn on 2.08% of the cation sites and O on 2.08% of the anion sites, stress-free", "wanted": "its permittivity, stiffness and piezoelectric constants", "series": ["Wurtzites with 1 Zn on cation sites and 1 O on anion sites, in a cell of 48 formula units, stress-free: the host changes", "Al0.67Sc0.33N with 1 X on cation sites and 1 O on anion sites, in a cell of 48 formula units, stress-free: the element X changes", "Al0.67Sc0.33N with n Zn on cation sites and n O on anion sites, in a cell of 48 formula units, stress-free: the number n changes"], "method": "Plane-wave PAW DFT in our DFT code, at 0 K, in a neutral periodic cell of 48 formula units, Al31Sc16ZnN47O, with a smooth cutoff centred at 570 eV (510 in HSE06). Structures were searched with the learned potential PET-MAD, and relaxed on the forces of r²SCAN+rVV10. The cations are in one fixed quasi-random arrangement. Vacancies and guest anions are on the lowest sites that a search of the stress-free phase found. The cell's a and c are relaxed, and it keeps its hexagonal shape. Values in r²SCAN, PBEsol, LDA and HSE06 are each relaxed again in that functional, on its own lattice. Gaps are between the last filled and the first empty level on four k-points that include Γ, after a search for lower electronic states. Optical permittivities and Born charges are by perturbation theory, on k-points that our DFT code refines. The ions' harmonic response, the stiffness and the Berry phases are by finite differences on the k-point (¼, ¼, ¼), and in HSE06 on those four points.", "definitions": "Permittivities are relative and at fixed strain, stiffnesses are at fixed field, and piezoelectric constants are the proper ones. All are those of one domain, with no part from moving walls, hopping defects or a change of phase. Axis 3 is c, from a cation to the anion that it bonds along c, and the tensors are averaged about it. d33f = e33/C33 and e31f = e31 − e33·C13/C33 are a clamped film's, kt² = e33²/(e33² + ε₀·ε33·C33), and the sound speed is the longitudinal one at open circuit. The effective polar frequency is that at which one vibration with all the Born charges' strength would give the ions' part of the permittivity. The shifts are means along axis 3, for a field or a strain along it, and linearity is tested only there. Coordinations are Hoppe's effective ones.", "known_errors": ["Mean errors of r²SCAN+rVV10 against measurements at room temperature, with marks that were set beforehand: undoped wurtzites' stiffness, 5% on 15 values (mark 10%); undoped wurtzites' piezoelectric constants, 17% on 6 values (mark 20%); undoped wurtzites' static permittivity, 8% on 5 values (mark 15%); AlScN's stiffness, 5% on 14 values (mark 10%) and 8% on 6 changes with doping (mark 50%); AlScN's piezoelectric constants e, 10% on 11 values (mark 20%) and 22% on 2 changes with doping (mark 50%); AlScN's piezoelectric constants d, 13% on 7 values (mark 30%); d33 in wurtzite alloys other than AlScN, 57% on 4 values (mark 30%), which misses; their gain in d33, 37% on 6 changes with doping (mark 50%); AlN alloys' coupling, 36% on 7 values (mark 30%) and 65% on 2 changes with doping (mark 50%), which misses; AlN alloys' sound speed, 6% on 5 values (mark 7%) and 20% on 3 changes with doping (mark 50%); AlN alloys' static permittivity, 19% on 8 values (mark 20%); wurtzites' optical permittivity, 12% on 11 values (mark 10%) and 37% on 5 changes with doping (mark 50%), which misses.", "For AlN and its alloys alone, the sizes were off by these amounts: static permittivity −35 to +15% (9 values); constants e −13 to +24% (14 values); constants d −22 to +28% (9 values); coupling −4 to +94% (7 values); stiffness −16 to +14% (19 values); optical permittivity −6 to −3% (3 values).", "Most alloys' measured values are films' or resonators', and laboratories differ by up to about half, so that error may not all be the method's. Strained films, GaN's piezoelectric constants and hosts other than AlN, GaN and ZnO weren't checked against measurements.", "Against denser k-meshes, in three alloys, the semilocal permittivities, stiffnesses and e33 moved by 0.2% at most, and the shears' e by under 2%.", "In 8 polar cells VASP, along our DFT code's patterns of shifts, differed on average by 12.6% in the ions' part of ε33, 1.2% in e33 and 0.3% in C33.", "In 12 nitride alloys, the standard deviation between two or three quasi-random arrangements was 0 to 8% in e33, 1 to 12% in d33f and 0 to 5% in ε33."], "phases": {"wurtzite": {"static_permittivity_33": {"r²SCAN+rVV10": 13.87, "r²SCAN": 13.74, "PBEsol": 15.07, "LDA": 14.97, "HSE06": 13.75}, "static_permittivity_11": {"r²SCAN+rVV10": 9.42, "r²SCAN": 9.46, "PBEsol": 9.98, "LDA": 9.8, "HSE06": 9.23}, "optical_permittivity_33": {"r²SCAN+rVV10": 5.26, "r²SCAN": 5.24, "PBEsol": 5.77, "LDA": 5.72, "HSE06": 4.99}, "optical_permittivity_11": {"r²SCAN+rVV10": 4.97, "r²SCAN": 4.95, "PBEsol": 5.4, "LDA": 5.36, "HSE06": 4.73}, "e33_C_per_m2": {"r²SCAN+rVV10": 2.79, "r²SCAN": 2.65, "PBEsol": 2.98, "LDA": 3.18, "HSE06": 2.8}, "e31_C_per_m2": {"r²SCAN+rVV10": -0.77, "r²SCAN": -0.73, "PBEsol": -0.8, "LDA": -0.85, "HSE06": -0.76}, "e15_C_per_m2": {"r²SCAN+rVV10": -0.26, "r²SCAN": -0.25, "PBEsol": -0.26, "LDA": -0.27, "HSE06": -0.25}, "d33_pm_per_V": {"r²SCAN+rVV10": 27.3, "r²SCAN": 24.3, "PBEsol": 36.9, "LDA": 41.4, "HSE06": 27.6}, "d31_pm_per_V": {"r²SCAN+rVV10": -9.6, "r²SCAN": -8.6, "PBEsol": -12.8, "LDA": -14.3, "HSE06": -9.6}, "d15_pm_per_V": {"r²SCAN+rVV10": -2.6, "r²SCAN": -2.5, "PBEsol": -2.8, "LDA": -2.7, "HSE06": -2.4}, "d33f_pm_per_V": {"r²SCAN+rVV10": 14.21, "r²SCAN": 13.2, "PBEsol": 17.31, "LDA": 18.27, "HSE06": 14.41}, "e31f_C_per_m2": {"r²SCAN+rVV10": -2.67, "r²SCAN": -2.46, "PBEsol": -3.09, "LDA": -3.43, "HSE06": -2.68}, "thickness_coupling_kt2_percent": {"r²SCAN+rVV10": 24.4, "r²SCAN": 22.3, "PBEsol": 27.9, "LDA": 30.5, "HSE06": 24.9}, "C33_GPa": {"r²SCAN+rVV10": 196, "r²SCAN": 201, "PBEsol": 172, "LDA": 174, "HSE06": 194}, "C11_GPa": {"r²SCAN+rVV10": 309, "r²SCAN": 308, "PBEsol": 293, "LDA": 307, "HSE06": 312}, "C12_GPa": {"r²SCAN+rVV10": 153, "r²SCAN": 149, "PBEsol": 151, "LDA": 161, "HSE06": 151}, "C13_GPa": {"r²SCAN+rVV10": 134, "r²SCAN": 131, "PBEsol": 132, "LDA": 141, "HSE06": 134}, "C44_GPa": {"r²SCAN+rVV10": 101, "r²SCAN": 100, "PBEsol": 95, "LDA": 100, "HSE06": 103}, "sound_speed_along_c_km_per_s": {"r²SCAN+rVV10": 8.67, "r²SCAN": 8.68, "PBEsol": 8.33, "LDA": 8.4, "HSE06": 8.66}, "gap_eV": {"r²SCAN+rVV10": 3.56, "r²SCAN": 3.6, "PBEsol": 3.1, "LDA": 3.03, "HSE06": 4.49}, "lattice_constants_A": {"r²SCAN+rVV10": [3.267, 4.979], "r²SCAN": [3.269, 5.0], "PBEsol": [3.274, 4.955], "LDA": [3.252, 4.896], "HSE06": [3.269, 4.979]}, "what_explains_them_in_r²SCAN+rVV10": {"c_over_a": 1.524, "mean_u": 0.3969, "least_and_most_buckling_of_a_column_A": [0.33, 0.61], "volume_per_cation_site_A3": 23.01, "density_g_per_cm3": 3.451, "by_element": {"Al": {"coordination": 4.0, "bond_A": 1.905, "bader_charge_e": 2.49, "born_charge_11_33_e": [2.64, 2.78], "shift_against_N_pm_per_MV_per_cm": 0.3, "shift_against_N_pm_per_percent_of_strain": 1.19}, "Sc": {"coordination": 4.0, "bond_A": 2.073, "bader_charge_e": 1.89, "born_charge_11_33_e": [2.98, 3.3], "shift_against_N_pm_per_MV_per_cm": 0.49, "shift_against_N_pm_per_percent_of_strain": 2.43}, "Zn": {"coordination": 3.9, "bond_A": 2.039, "bader_charge_e": 1.06, "born_charge_11_33_e": [1.83, 1.81], "shift_against_N_pm_per_MV_per_cm": 0.35, "shift_against_N_pm_per_percent_of_strain": 0.63}, "N": {"coordination": 3.8, "bond_A": 1.946, "bader_charge_e": -2.28, "born_charge_11_33_e": [-2.75, -2.94]}, "O": {"coordination": 3.9, "bond_A": 1.989, "bader_charge_e": -1.51, "born_charge_11_33_e": [-2.34, -2.53], "shift_against_N_pm_per_MV_per_cm": 0.22, "shift_against_N_pm_per_percent_of_strain": 1.4}}, "largest_shear_stress_that_the_held_shape_leaves_GPa": 0.5, "vacancies'_and_guest_anions'_sites": [{"what": "O", "bonded_sites": ["Al", "Sc", "Sc", "Sc"], "nearest_dopant_A": 3.1}], "effective_polar_frequency_11_33_per_cm": [609, 469], "ions'_part_of_the_permittivity_33": {"linear": 8.61, "between fields of ±1 MV/cm": 8.6}, "with_the_ions_clamped": {"e33_C_per_m2": -0.5, "C33_GPa": 359}, "ions'_part_of_e33_C_per_m2": {"linear": 3.29, "between strains of ±0.5%": 3.29}}}}, "changes": {"from": "AlN with Sc on 33.3% of the cation sites, stress-free", "the wurtzite phase's static permittivity along c": {"r²SCAN+rVV10": 0.94, "r²SCAN": 0.85, "PBEsol": 1.16, "LDA": 1.21, "HSE06": 0.97, "methods_agree_on_the_sign": "yes"}, "the wurtzite phase's e33, in C/m²": {"r²SCAN+rVV10": 0.27, "r²SCAN": 0.24, "PBEsol": 0.29, "LDA": 0.33, "HSE06": 0.27, "methods_agree_on_the_sign": "yes"}, "the wurtzite phase's d33 with its plane clamped, in pm/V": {"r²SCAN+rVV10": 2.15, "r²SCAN": 1.88, "PBEsol": 2.79, "LDA": 2.98, "HSE06": 2.24, "methods_agree_on_the_sign": "yes"}, "the wurtzite phase's thickness coupling kt², in %": {"r²SCAN+rVV10": 3.4, "r²SCAN": 3.0, "PBEsol": 3.9, "LDA": 4.1, "HSE06": 3.5, "methods_agree_on_the_sign": "yes"}, "the wurtzite phase's C33, in GPa": {"r²SCAN+rVV10": -13, "r²SCAN": -12, "PBEsol": -13, "LDA": -13, "HSE06": -14, "methods_agree_on_the_sign": "yes"}}, "r²SCAN+rVV10_structure_of_the_wurtzite_phase": {"cell_A": [[9.801, 0.0, 0.0], [0.0, 11.317, 0.0], [0.0, 0.0, 9.957]], "fractional_positions": {"Al": "0.9990 0.0101 0.0030; 0.1658 0.2434 0.0023; 0.9974 0.1614 0.2528; 0.9934 0.0072 0.5047; 0.1529 0.2532 0.5024; 0.9946 0.1694 0.7531; 0.1639 0.4112 0.7545; 0.1589 0.9272 0.2567; 0.9906 0.4936 0.5137; 0.9947 0.6678 0.7302; 0.1595 0.9206 0.7512; 0.3332 0.1698 0.2624; 0.5072 0.4087 0.2601; 0.5105 0.2484 0.5006; 0.3392 0.4952 0.0088; 0.5023 0.7469 0.9997; 0.5104 0.9201 0.2593; 0.5136 0.7504 0.5060; 0.5055 0.9122 0.7469; 0.8327 0.2456 0.0011; 0.6699 0.1621 0.2589; 0.6740 0.9985 0.5049; 0.8324 0.2486 0.5048; 0.6742 0.1638 0.7483; 0.8291 0.4113 0.7516; 0.6596 0.4970 0.0000; 0.8369 0.9220 0.2579; 0.6771 0.5022 0.5057; 0.8284 0.7518 0.5098; 0.6715 0.6676 0.7530; 0.8386 0.9225 0.7479", "Sc": "0.1588 0.4118 0.2383; 0.9961 0.4946 0.9773; 0.1594 0.7546 0.0040; 0.1580 0.7545 0.4893; 0.3339 0.9975 0.0044; 0.5015 0.2527 0.0007; 0.3367 0.9988 0.4855; 0.3292 0.1643 0.7347; 0.5047 0.4178 0.7383; 0.3400 0.6722 0.2423; 0.3304 0.4943 0.4867; 0.3330 0.6688 0.7459; 0.6701 0.9993 0.9965; 0.8320 0.4129 0.2461; 0.8328 0.7562 0.9897; 0.6725 0.6692 0.2454", "Zn": "0.9936 0.6706 0.2626", "N": "0.9974 0.0032 0.1948; 0.1652 0.2310 0.1937; 0.9934 0.1677 0.4445; 0.1431 0.4123 0.4469; 0.9993 0.0072 0.6945; 0.1470 0.2552 0.6922; 0.9991 0.1720 0.9446; 0.1810 0.4067 0.9517; 0.9942 0.5095 0.1788; 0.1639 0.7663 0.2124; 0.9814 0.6561 0.4740; 0.1482 0.9310 0.4437; 0.9972 0.4967 0.7138; 0.1526 0.7582 0.7054; 0.1532 0.9268 0.9427; 0.3380 0.0028 0.2253; 0.5027 0.2444 0.2137; 0.3307 0.1856 0.4575; 0.5205 0.4115 0.4542; 0.3336 0.9827 0.6984; 0.5157 0.2408 0.6914; 0.3253 0.1686 0.9434; 0.4978 0.4264 0.9450; 0.3467 0.4880 0.2060; 0.5068 0.7681 0.1872; 0.3482 0.6756 0.4562; 0.5215 0.9098 0.4482; 0.3174 0.4930 0.6935; 0.5170 0.7516 0.6952; 0.3375 0.6600 0.9662; 0.5013 0.9024 0.9356; 0.6703 0.0022 0.2072; 0.8331 0.2344 0.1919; 0.6716 0.1624 0.4500; 0.8325 0.4123 0.4581; 0.6707 0.9994 0.6984; 0.8332 0.2487 0.6954; 0.6764 0.1706 0.9369; 0.8149 0.4063 0.9443; 0.6544 0.4920 0.1893; 0.8379 0.7680 0.1928; 0.6718 0.6655 0.4550; 0.8364 0.9167 0.4522; 0.6840 0.5090 0.6948; 0.8316 0.7558 0.7055; 0.6586 0.6586 0.9464; 0.8491 0.9282 0.9354", "O": "0.9981 0.6672 0.9206"}}, "run_times": ["one phase's search with PET-MAD, and its r²SCAN+rVV10 relaxations in our DFT code, 2 runs (96 atoms): 1,178 to 2,350 s each on 8 vCPUs (Intel Xeon).", "r²SCAN+rVV10 relaxations and responses to fields and strains, for 1 phase, in our DFT code (96 atoms): 598 s on 16 vCPUs (AMD EPYC).", "the phases relaxed again in r²SCAN, in our DFT code, with steps from PET-MAD (96 atoms): 32 s on 8 vCPUs (AMD EPYC).", "r²SCAN relaxations and responses to fields and strains, for 1 phase, in our DFT code (96 atoms): 616 s on 16 vCPUs (Intel Xeon 6975P-C).", "the phases relaxed again in PBEsol, in our DFT code, with steps from PET-MAD (96 atoms): 105 s on 8 vCPUs (Intel Xeon).", "PBEsol relaxations and responses to fields and strains, for 1 phase, in our DFT code (96 atoms): 612 s on 16 vCPUs (Intel Xeon).", "the phases relaxed again in LDA, in our DFT code, with steps from PET-MAD (96 atoms): 48 s on 8 vCPUs (Intel Xeon).", "LDA relaxations and responses to fields and strains, for 1 phase, in our DFT code (96 atoms): 370 s on 16 vCPUs (AMD EPYC).", "HSE06 relaxations and responses to fields and strains, for 1 phase, in our DFT code (96 atoms): 7,279 s on 16 vCPUs (AMD EPYC 9755)."]}